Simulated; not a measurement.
{"formula": "Mg2SnSiN4", "space_group": "I-42m", "property": "large polarons", "method": {"name": "r²SCAN, by Fröhlich's model and Feynman's solution of it, from the band masses, the Born charges and the vibrations at Γ", "program": "dft", "known_error": "In our tests on six simple semiconductors and halides, the electrons' coupling lay within 20% of the value that follows from measurements in five (listed by Devreese, arXiv:cond-mat/0004497) and was half of it in CuCl (whose measured phonon we took from memory), and holes, edges of d or f bands and compounds of Pb, Bi or Po weren't tested."}, "notes": ["Spin–orbit coupling is left out. Where an edge is made of the levels of Sn, other than s levels, it can change that carrier's mass severalfold, and the other values change with the mass.", "Masses are in electron masses, at the polar phonons' energy from each band edge, and α is the Fröhlich coupling. The model leaves out short-range forces, which can trap a carrier whatever its α.", "Here k is in the reciprocal vectors of the cell that is given.", "The remaining notes are on the crystal's structure and ground state.", "The gap in r²SCAN is typically 20 to 30% too narrow, by our tests."], "structure": {"cell": {"a": 4.511, "c": 9.482}, "sites": [["Mg", "4d", 0, 0.5, 0.25], ["Sn", "2a", 0, 0, 0], ["Si", "2b", 0, 0, 0.5], ["N", "8i", 0.2196, 0.2196, 0.3866]], "relaxed_in": "r²SCAN", "starting_structure": "a calculated one from the Alexandria database"}, "values": {"electron_frohlich_coupling": 0.574, "electron_polaron_binding_meV": 52, "electron_polaron_mass_m_e": 0.29, "hole_frohlich_coupling": 1.63, "hole_polaron_binding_meV": 149, "hole_polaron_mass_m_e": 2.5, "mean_longitudinal_polar_phonon_meV": 90}, "ground_state": {"method": "r²SCAN", "program": "dft", "energy_above_hull_meV_per_atom": 74, "magnetic_order": "none"}, "notes_on_the_results": {"notes": ["ε∞ is 4.94 and ε₀ is 8.94, and 1/ε∞ − 1/ε₀, as a mean over directions, is 0.0906. The longitudinal polar modes that screen most lie between 61 and 107 meV.", "Electrons, at Γ: the conductivity mass is 0.26, and α uses ⟨√m⟩² = 0.26. Summed over the polar modes, α is 0.57, and with a mean phonon of 90 meV the length √(ħ/2mω) is 12.7 Å. The polaron is bound by 52.2 meV, and its mass is 0.29.", "Holes, at the zone-boundary point k = (0.5, 0.5, 0): the conductivity mass is 1.6, and α uses ⟨√m⟩² = 2.0. Summed over the polar modes, α is 1.63, and with a mean phonon of 90 meV the length √(ħ/2mω) is 4.6 Å. That is only a few atomic spacings, so the model's values are rough. The polaron is bound by 149 meV, and its mass is 2.5. With the band's anisotropy, the coupling is taken to add to the polaron's mass as α = 2.34 would in a round band. By direction and band, the masses run from about 0.88 to 19 or more, so one mass stands for them only roughly."]}, "run_times": {"this_property": ["r²SCAN DFPT Γ-point phonons, permittivity and Born charges with their ground state (8 atoms, 147 k-points, further k-points of its own for the field's response): 53 s on 4 vCPUs (Intel Xeon Platinum 8259CL).", "r²SCAN single point with band energies, 2 runs (8 atoms, 5×5×5 k-mesh): 8 s (bands at 42 k-points) and 9 s (bands at 49 k-points) on 4 vCPUs (AMD EPYC).", "Together these used 4.7 vCPU-minutes."]}}